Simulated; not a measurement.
{"film": "amorphous Ga–Zn oxide (Ga:Zn = 5:1)", "defect": "one added H", "method": "Plane-wave PAW DFT in VASP 6.6.1, with the potentials In_d, Ga_d_GW, Zn, O and H, at 450 eV, in a periodic amorphous cell of about 72 metal atoms, made self-consistent at the one k-point (¼, ¼, ¼). Each run begins with a rough one in PBEsol, which in a charged cell gives a BRMIX warning, as it starts from neutral atoms. Every run is a single point at a structure that r²SCAN relaxed in our DFT code, in a cell that a learned potential had quenched. A defect's structure is a minimum from a search about one site. It needn't be the lowest there, nor its charge the stable one. The cell has one defect for about 100 O, and a uniform background cancels any charge. Its O are matched to the perfect film's by the least movement, which also names any vacant site, and a distance from the defect is from the nearest of that site and its H. r²SCAN and LAK are meta-GGAs, and HSE06 is a screened hybrid. A quadrupole coupling, as NMR sees it, is C_Q = eQV_zz/h, where V_zz is the largest principal value in size of the electric field gradient at the nucleus, with the atoms at rest and no spin. η is that tensor's asymmetry, from 0 to 1, and near 1 the sign of C_Q means little. Q is 2.85783 for ²H, −25.58 for ¹⁷O, 772 for ¹¹⁵In, 107 for ⁷¹Ga and 122 for ⁶⁷Zn, in mb (Pyykkö, Mol. Phys. 116, 1328, 2018), the last good to 8%. The cores are frozen, so their polarisation is left out. The atoms described are any H, any hydroxyl's O, the nearest metal to any H on metal and, where electrons are trapped, the nearby metal or pair of metals whose spheres gain most s electrons in r²SCAN. Beside an H, those must also match the metals that hold the electrons in our DFT code. If that leaves no O or no metal, the most changed one is added, which is that within 4 Å whose 1s level the defect moves most, up or down. In, Ga and Zn count as bonded to O within 2.65, 2.35 and 2.5 Å, and to H within 2.45, 2.2 and 2.25, and H to O within 1.3.", "film's_making": "The film is modelled by 8 cubic, periodic and stoichiometric cells of 174 atoms, with no surface and no hydrogen of their own. A learned potential cooled each from a melt, at 10 K/ps from 1,900 to 700 K, at no pressure. r²SCAN relaxed the cells to zero pressure, though a cube keeps a shear stress of about 1 GPa, and aged them: it put a vacancy (neutral, and +2) or a proton at each O, or a hydride beside each metal atom, relaxed, undid that and relaxed again, and kept any form that was over 0.04 eV lower with no O–O or metal–metal bond. A wider search can still find lower ones. A sputtered or ALD film isn't made so, and its structure may differ.", "known_errors": "Against PySCF's r²SCAN with all electrons in 11 small molecules, the gradients at In, Ga and Zn were on average 10 to 12% too small with the usual potentials, and 2 to 4% with semicore ones, which free the next s and p shells. With either they were about 4% too small at O, and 3% too large at H. In four cells of amorphous InGaZnO₄, semicore potentials raised In's by 10%, Ga's by 9% and Zn's by 4%. No value here is corrected for that. In five defects' cells with the usual potentials, a cutoff of 600 eV or four k-points moved an element's in r²SCAN by under 1% on average. No larger cell was tried, and no second code has repeated a film.", "lab_check": "Against seven measured couplings of Zn, Ga and O in crystalline oxides and hydroxides, r²SCAN's median miss was 20%, which misses our bar of 15%, LAK's 20% and HSE06's 18%. r²SCAN's were 20 to 26% too small at three Ga, 43% at the one Zn, and up to 17% too large at three O. With semicore potentials, which we tried afterwards, its median miss was 18%. We found none at In or H, or in a film.", "series": "Quadrupole couplings: added H atoms in amorphous Ga–Zn oxide (Ga:Zn = 5:1)", "cell": {"name": "cell 1, site 136", "atoms_with_no_defect": "Ga60 Zn12 O102", "side_Å": 12.77, "film's_density_g/cm³": 5.2}, "charge": "−1", "hydrogen_is": "H on metal", "atoms_within_4_Å_of_the_defect_or_described_below,_by_their_numbers_in_this_cell,_xyz_in_Å": "H 174: 0.00 0.00 0.00; Ga 8: 0.65 -1.52 -0.30; Ga 52: 1.45 1.30 -0.43; Ga 34: -1.95 -0.58 0.78; O 120: 1.66 -0.16 -1.64; O 136: -0.96 -2.10 0.56; O 113: 1.28 1.49 1.42; O 78: -2.37 0.74 -0.37; O 127: 1.75 -1.18 1.45; O 134: -1.16 0.18 2.34; Ga 9: 0.82 -0.02 2.56; O 93: -0.56 -1.51 -2.21; O 103: 0.21 2.52 -1.15; Ga 45: -1.55 2.09 -1.28; Ga 57: 0.62 -0.62 -3.28; O 89: 1.96 -2.70 -0.85; O 164: -2.19 1.20 -2.82; O 172: 3.17 1.95 -0.76; O 108: -0.93 3.14 2.16; Ga 35: 3.11 -1.51 -1.96", "about_this_form": ["This form came from a search for H on metal, which usually isn't the lowest at this charge: in r²SCAN a hydroxyl beside a metal–metal bond is often lower."], "nuclei": [{"nucleus": "²H of atom 174", "is": "an H on metal", "neighbours_(and_how_many_O_each_metal_has)": "Ga at 1.68 Å (5 O), Ga at 1.99 Å (4 O), Ga at 2.18 Å (4 O); nearest O at 2.34 and 2.38 Å", "C_Q_MHz": {"r²SCAN": -0.038, "LAK": -0.04, "HSE06": -0.04}, "η": {"r²SCAN": 0.89, "LAK": 0.91, "HSE06": 0.87}}, {"nucleus": "¹⁷O of atom 93", "is": "the most changed O within 4 Å", "neighbours_(and_how_many_O_each_metal_has)": "Ga at 1.80 Å (4 O), Ga at 1.82 Å (5 O), Ga at 2.26 Å (5 O)", "from_the_defect_Å": 2.73, "in_the_perfect_film": "Ga at 1.77 Å (4 O), Ga at 1.79 Å (5 O)", "moved_from_there_Å": 0.21, "in_the_perfect_film_in_r²SCAN": {"C_Q_MHz": 5.57, "η": 0.55}, "C_Q_MHz": {"r²SCAN": 5.68, "LAK": 5.27, "HSE06": 5.89}, "η": {"r²SCAN": 0.41, "LAK": 0.4, "HSE06": 0.42}}, {"nucleus": "⁷¹Ga of atom 8", "is": "the nearest metal to an H on metal", "neighbours": "O at 1.84, 1.93, 2.10, 2.15 and 2.26 Å; H at 1.68 Å; nearest metal Ga at 2.93 Å", "from_the_defect_Å": 1.68, "in_the_perfect_film": "O at 1.81, 1.86, 1.88 and 1.94 Å; nearest metal Ga at 3.14 Å", "moved_from_there_Å": 0.33, "in_the_perfect_film_in_r²SCAN": {"C_Q_MHz": -20.0, "η": 0.8}, "C_Q_MHz": {"r²SCAN": -29.7, "LAK": -30.1, "HSE06": -30.6}, "η": {"r²SCAN": 0.68, "LAK": 0.69, "HSE06": 0.68}}], "other_atoms_within_4_Å": {"columns": "the atom (and its neighbours), its distance from the defect in Å, C_Q in MHz in the perfect film in r²SCAN, the same here in r²SCAN, LAK and HSE06, and η here in r²SCAN", "rows": ["Ga 52 (4 O and 1 H, was 4 O) 1.99 -8.0 -13.7 -13.7 -14.1 0.99", "Ga 34 (4 O and 1 H, was 4 O) 2.18 -16.3 -19.9 -20.0 -20.6 0.37", "O 120 (Ga4, was Ga3) 2.34 5.33 -2.89 -2.71 -3.01 0.85", "O 136 (Ga3) 2.38 6.92 6.12 5.78 6.29 0.13", "O 113 (Ga3) 2.42 5.84 5.81 5.43 6.00 0.66", "O 78 (Ga3) 2.51 5.26 4.80 4.57 4.92 0.81", "O 127 (Ga3) 2.56 6.72 6.36 5.99 6.54 0.34", "O 134 (Ga3Zn) 2.62 -1.66 -1.51 -1.47 -1.54 0.80", "Ga 9 (5 O) 2.69 21.1 22.6 22.7 23.4 0.04", "O 103 (Ga3) 2.77 6.16 6.22 5.80 6.42 0.27", "Ga 45 (4 O) 2.90 -16.6 -18.1 -18.2 -19.0 0.66", "Ga 57 (5 O) 3.40 24.3 15.1 15.4 15.6 0.66", "O 89 (Ga3) 3.44 5.76 5.52 5.20 5.69 0.95", "O 164 (Ga3) 3.77 5.42 5.28 4.95 5.48 0.30", "O 172 (Ga3) 3.80 5.44 5.67 5.29 5.88 0.27", "O 108 (Ga2Zn) 3.93 4.84 4.79 4.48 4.92 0.33", "Ga 35 (5 O) 3.97 14.9 19.8 20.2 20.4 0.14"]}, "run_times": ["r²SCAN ground state, with core levels and field gradients, in VASP, 2 runs (174 to 175 atoms): 551 to 609 s each on 16 vCPUs (AMD EPYC, Intel Xeon).", "LAK ground state, with core levels and field gradients, in VASP (175 atoms): 928 s on 16 vCPUs (AMD EPYC).", "HSE06 ground state, with core levels and field gradients, in VASP (175 atoms): 3,275 s on 16 vCPUs (AMD EPYC)."]}